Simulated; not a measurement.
{"formula": "CuRh2S4", "space_group": "Fd-3m", "property": "relaxed structure and ground state", "method": {"name": "MS2", "program": "VASP 6.6.1", "in_general": "The crystal is relaxed with density functional theory in VASP, a plane-wave PAW code, using MS2, a meta-GGA functional, with spin. DFT starts from a learned potential's guess (PET-MAD or PET-OMat) where that lies near the starting structure, and from the starting structure too where the guess goes far. A few collinear magnetic orders are tried wherever a moment survives, and the relaxation keeps the starting symmetry unless such an order lowers it. All this is at 0 K, for perfectly ordered crystals, without zero-point energy, spin–orbit coupling, a Hubbard U or long-range dispersion forces. VASP gives the energies, forces and stresses, and our own optimiser moves the atoms and the cell, with the stress corrected for the finite cutoff. In our tests, runs on one structure settled in states up to 0.17 eV per atom apart, and volumes were up to 8% too small."}, "values": {"volume_Å3_per_atom": 16.89, "density_g_per_cm3": 5.58, "formation_energy_eV_per_atom": -0.496, "band_gap_eV": 0.0, "magnetic_order": "none"}, "structure": {"origin_choice": 2, "cell": {"a": 9.816}, "sites": [["Cu", "8a", 0.125, 0.125, 0.125], ["Rh", "16d", 0.5, 0.5, 0.5], ["S", "32e", 0.259, 0.259, 0.259]], "relaxed_in": "MS2", "starting_structure": "a measured one from the Crystallography Open Database", "before_relaxation": {"space_group": "Fd-3m", "origin_choice": 2, "cell": {"a": 9.791}, "sites": [["Cu", "8a", 0.125, 0.125, 0.125], ["Rh", "16d", 0.5, 0.5, 0.5], ["S", "32e", 0.259, 0.259, 0.259]]}}, "measured": ["Measured at an unlisted temperature: a = 9.791 Å (Riedel et al., Journal of Solid State Chemistry, 1981; COD 9012150). The relaxed volume is 0.8% larger. In the measured cell, the relaxed fractional coordinates put every atom within 0.01 Å of its measured place."], "notes_on_the_results": {"notes": ["Relaxed CuRh₂S₄: space group Fd-3m, 14 atoms in the primitive cell, 16.89 Å³ per atom, 5.58 g/cm³", "Neighbours: Cu has 4 S at 2.28 Å [CuS₄ tetrahedron]. Rh has 6 S at 2.37 Å [RhS₆ octahedron, angles 86 to 94°]. S has 1 Cu at 2.28 Å and 3 Rh at 2.37 Å. The shortest Rh–Rh distance is 3.47 Å.", "Formation energy: −0.496 eV per atom, from fcc Cu (space group Fm-3m), fcc Rh (space group Fm-3m) and orthorhombic S₈ (space group Fddd).", "Magnetism: no moments. No lower state came from starting with parallel or opposed spins.", "Band gap (MS2): none, so it is a metal. The density of states at the Fermi level, averaged over about 0.1 eV, is 0.80 per eV per atom."]}, "run_times": {"this_calculation": ["VASP, MS2 single point, 5 runs (14 atoms): from 3.7 min (5×5×5 k-mesh, light settings) to 11 min (5×5×5 k-mesh, spin-polarised, light settings) on 4 vCPUs (AMD EPYC), summing to 31 min.", "VASP, MS2 single point, 3 runs (spin-polarised, light settings): from 4.2 min (14 atoms, 5×5×5 k-mesh) to 17 min (28 atoms, 64 k-points) on 16 vCPUs, summing to 32 min.", "The learned potential PET-OMat, finite-difference Hessian to precondition DFT's relaxation (14 atoms): 9 s on 4 vCPUs (AMD EPYC).", "VASP, MS2 relaxation (14 atoms, 5×5×5 k-mesh, 3 steps): 5.3 min on 16 vCPUs (Intel Xeon).", "VASP, MS2 single point with band energies (14 atoms, 6×6×6 k-mesh, bands at 29 k-points): 6.7 min on 16 vCPUs (AMD EPYC).", "Together these used 14 vCPU-hours."]}}